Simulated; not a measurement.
{"material": "amorphous Ta₀.₆Al₀.₄O₂.₁ on GaN", "family": "amorphous insulators on GaN and silicon carbide", "design": {"channel": "GaN", "host": "Ta", "guest": "Al", "share": 0.4, "nitrogen": 0}, "what": "one periodic stack of amorphous Ta₀.₆Al₀.₄O₂.₁ and GaN(0001), with two interfaces", "formula": "Al14Ga120Ta22H18N120O85", "method": "Quenched from the melt with the learned potential PET-MAD, and partly relaxed in r²SCAN with the channel's inner planes held. The barriers use this stack's line-up, HSE06 edges for the channel, and dielectric-dependent PBE0 edges for the vibrating glass. The channel is two mirrored halves, whose backs are capped with hydrogen and face each other across a gap.", "check_against_measurements": {"summary": "Barriers for holes were compared with 18 photoemission values from three groups, mostly of simple oxides on GaN. A change of insulator within one group's values was 0.63 eV off, against 1.03 eV for predicting no change, but among the metal oxides alone it was hardly better than predicting no change. Barriers for electrons failed the same check (1.6 eV off, no better than no change), and oxynitrides, the interface's own dipole and the other properties are unchecked.", "properties": {"barrier for holes": {"bar": "missed, with an error in a change of 0.63 eV, where 0.5 was allowed and predicting no change gives 1.03", "least_change_taken_as_resolved": "0.65 eV"}}, "failed": {"barrier for electrons": "an error in a change of 1.63 eV, against a bar of 0.50 and 1.60 for predicting no change"}}, "known_limit": "Against 12 measured cases on GaN and SiC, ten of this method's conduction edges were within about 0.8 eV, as often high as low. MgO's was about 3 eV too low, and that of an oxide of Al and Ti 1.5 eV too high. So a change in the barrier for electrons between insulators was no better than predicting none.", "caveats": ["By our own rule, a cell is partly crystallised if its cations' strongest Bragg peak is over half a perfect crystal's. Glassy ones have 0.15 to 0.4 of it, and some lie between.", "The hybrid's gaps of these glasses can miss those of real films by about 2 eV either way. Silica's is 9.9 eV against a measured 8.9 (Afanas'ev and Stesmans, 2000), and MgO's barriers on GaN are 2.3 eV for holes and 0.1 for electrons, against a measured 1.2 and 2.8 (Supardan and colleagues, 2019)."], "against_photoemission": "This very pair wasn't compared. In the check's Ta₂O₅ on GaN, the insulator's conduction edge over the channel's valence edge is 0.78 eV above one group's measured value, and the barrier for holes is 0.44 eV above one group's measured value. This design may miss by another amount.", "quench_ps": 14.1, "partly_crystallised": false, "strongest_bragg_peak_of_the_cations": 0.222, "barriers_ev": {"electrons": 1.492, "holes": 1.719}, "r2scan_gap_at_one_k_point_ev": 1.997, "largest_force_left_ev_angstrom": 0.098, "structure_from_learned_potential": {"lattice_angstrom": [[9.567, 5.524, 0.0], [-9.567, 5.524, 0.0], [0.0, 0.0, 48.723]], "sites_fractional": [["Ga", 0.0013, 0.4999, 0.5756], ["Ga", 0.1669, 0.8317, 0.5752], ["Ga", 0.0005, 0.9983, 0.5757], ["Ga", 0.1709, 0.3353, 0.5758], ["Ga", 0.3362, 0.6661, 0.5759], ["Ga", 0.3356, 0.1695, 0.5737], ["Ga", 0.5029, 0.4996, 0.5745], ["Ga", 0.6664, 0.8301, 0.5731], ["Ga", 0.505, 0.0008, 0.5744], ["Ga", 0.6699, 0.3338, 0.5753], ["Ga", 0.8336, 0.6645, 0.5769], ["Ga", 0.8371, 0.1652, 0.5798], ["N", 0.1696, 0.6665, 0.5631], ["N", 0.3353, 0.9997, 0.5621], ["N", 0.1656, 0.1655, 0.5629], ["N", 0.3357, 0.5008, 0.5616], ["N", 0.5003, 0.8326, 0.5623], ["N", 0.5036, 0.3331, 0.562], ["N", 0.6695, 0.6642, 0.5617], ["N", 0.8348, 0.0014, 0.5631], ["N", 0.6736, 0.1673, 0.5635], ["N", 0.8355, 0.5018, 0.5623], ["N", 0.0005, 0.8316, 0.563], ["N", 0.0006, 0.3307, 0.564], ["Ga", 0.1672, 0.6666, 0.5228], ["Ga", 0.3335, 0.9997, 0.5224], ["Ga", 0.166, 0.1665, 0.5226], ["Ga", 0.3335, 0.5002, 0.5223], ["Ga", 0.4994, 0.8327, 0.5223], ["Ga", 0.501, 0.3336, 0.5222], ["Ga", 0.6674, 0.6657, 0.5222], ["Ga", 0.8339, 0.0015, 0.5229], ["Ga", 0.6688, 0.1671, 0.5231], ["Ga", 0.8337, 0.5009, 0.5226], ["Ga", 0.9996, 0.8327, 0.5228], ["Ga", 0.9994, 0.3323, 0.5234], ["N", 0.0, 0.5, 0.5094], ["N", 0.1667, 0.8333, 0.5094], ["N", 0.0, 0.0, 0.5094], ["N", 0.1667, 0.3333, 0.5094], ["N", 0.3333, 0.6667, 0.5094], ["N", 0.3333, 0.1667, 0.5094], ["N", 0.5, 0.5, 0.5094], ["N", 0.6667, 0.8333, 0.5094], ["N", 0.5, 0.0, 0.5094], ["N", 0.6667, 0.3333, 0.5094], ["N", 0.8333, 0.6667, 0.5094], ["N", 0.8333, 0.1667, 0.5094], ["Ga", 0.0, 0.5, 0.4692], ["Ga", 0.1667, 0.8333, 0.4692], ["Ga", 0.0, 0.0, 0.4692], ["Ga", 0.1667, 0.3333, 0.4692], ["Ga", 0.3333, 0.6667, 0.4692], ["Ga", 0.3333, 0.1667, 0.4692], ["Ga", 0.5, 0.5, 0.4692], ["Ga", 0.6667, 0.8333, 0.4692], ["Ga", 0.5, 0.0, 0.4692], ["Ga", 0.6667, 0.3333, 0.4692], ["Ga", 0.8333, 0.6667, 0.4692], ["Ga", 0.8333, 0.1667, 0.4692], ["N", 0.1667, 0.6667, 0.4561], ["N", 0.3333, 1.0, 0.4561], ["N", 0.1667, 0.1667, 0.4561], ["N", 0.3333, 0.5, 0.4561], ["N", 0.5, 0.8333, 0.4561], ["N", 0.5, 0.3333, 0.4561], ["N", 0.6667, 0.6667, 0.4561], ["N", 0.8333, 1.0, 0.4561], ["N", 0.6667, 0.1667, 0.4561], ["N", 0.8333, 0.5, 0.4561], ["N", 0.0, 0.8333, 0.4561], ["N", 1.0, 0.3333, 0.4561], ["Ga", 0.1667, 0.6667, 0.4159], ["Ga", 0.3333, 1.0, 0.4159], ["Ga", 0.1667, 0.1667, 0.4159], ["Ga", 0.3333, 0.5, 0.4159], ["Ga", 0.5, 0.8333, 0.4159], ["Ga", 0.5, 0.3333, 0.4159], ["Ga", 0.6667, 0.6667, 0.4159], ["Ga", 0.8333, 1.0, 0.4159], ["Ga", 0.6667, 0.1667, 0.4159], ["Ga", 0.8333, 0.5, 0.4159], ["Ga", 0.0, 0.8333, 0.4159], ["Ga", 1.0, 0.3333, 0.4159], ["N", 0.0, 0.5, 0.4028], ["N", 0.1667, 0.8333, 0.4028], ["N", 0.0, 0.0, 0.4028], ["N", 0.1667, 0.3333, 0.4028], ["N", 0.3333, 0.6667, 0.4028], ["N", 0.3333, 0.1667, 0.4028], ["N", 0.5, 0.5, 0.4028], ["N", 0.6667, 0.8333, 0.4028], ["N", 0.5, 0.0, 0.4028], ["N", 0.6667, 0.3333, 0.4028], ["N", 0.8333, 0.6667, 0.4028], ["N", 0.8333, 0.1667, 0.4028], ["Ga", 0.0, 0.5, 0.3626], ["Ga", 0.1667, 0.8333, 0.3626], ["Ga", 0.0, 0.0, 0.3626], ["Ga", 0.1667, 0.3333, 0.3626], ["Ga", 0.3333, 0.6667, 0.3626], ["Ga", 0.3333, 0.1667, 0.3626], ["Ga", 0.5, 0.5, 0.3626], ["Ga", 0.6667, 0.8333, 0.3626], ["Ga", 0.5, 0.0, 0.3626], ["Ga", 0.6667, 0.3333, 0.3626], ["Ga", 0.8333, 0.6667, 0.3626], ["Ga", 0.8333, 0.1667, 0.3626], ["N", 0.1667, 0.6667, 0.3495], ["N", 0.3333, 1.0, 0.3495], ["N", 0.1667, 0.1667, 0.3495], ["N", 0.3333, 0.5, 0.3495], ["N", 0.5, 0.8333, 0.3495], ["N", 0.5, 0.3333, 0.3495], ["N", 0.6667, 0.6667, 0.3495], ["N", 0.8333, 1.0, 0.3495], ["N", 0.6667, 0.1667, 0.3495], ["N", 0.8333, 0.5, 0.3495], ["N", 0.0, 0.8333, 0.3495], ["N", 1.0, 0.3333, 0.3495], ["H", 0.3333, 1.0, 0.3286], ["H", 0.1667, 0.1667, 0.3286], ["H", 0.3333, 0.5, 0.3286], ["H", 0.5, 0.8333, 0.3286], ["H", 0.6667, 0.6667, 0.3286], ["H", 0.6667, 0.1667, 0.3286], ["H", 0.8333, 0.5, 0.3286], ["H", 0.0, 0.8333, 0.3286], ["H", 1.0, 0.3333, 0.3286], ["Ga", 0.0037, 0.5029, 0.0008], ["Ga", 0.1667, 0.8353, 0.0004], ["Ga", 0.0029, 0.0041, 0.9979], ["Ga", 0.1655, 0.3313, 0.9989], ["Ga", 0.3345, 0.6665, 0.0005], ["Ga", 0.3364, 0.1654, 0.9998], ["Ga", 0.5018, 0.5001, 0.0012], ["Ga", 0.6652, 0.831, 0.9997], ["Ga", 0.5003, 0.9995, 0.0012], ["Ga", 0.665, 0.3346, 0.9997], ["Ga", 0.8363, 0.6688, 0.0005], ["Ga", 0.8312, 0.1645, 0.9998], ["N", 0.1698, 0.6699, 0.0138], ["N", 0.3348, 0.9986, 0.0145], ["N", 0.1692, 0.1681, 0.0125], ["N", 0.3317, 0.497, 0.0131], ["N", 0.5005, 0.8323, 0.0136], ["N", 0.5002, 0.334, 0.0138], ["N", 0.6694, 0.6685, 0.0136], ["N", 0.8329, 0.9979, 0.0125], ["N", 0.667, 0.1688, 0.0128], ["N", 0.8354, 0.5005, 0.0131], ["N", 0.0001, 0.8374, 0.0126], ["N", 0.9984, 0.3311, 0.0127], ["Ga", 0.1676, 0.6677, 0.0534], ["Ga", 0.3336, 0.9999, 0.0536], ["Ga", 0.1671, 0.1668, 0.0526], ["Ga", 0.3327, 0.499, 0.0531], ["Ga", 0.5, 0.833, 0.0534], ["Ga", 0.4999, 0.3331, 0.0533], ["Ga", 0.6673, 0.6674, 0.0534], ["Ga", 0.8336, 0.9994, 0.0527], ["Ga", 0.6669, 0.1673, 0.053], ["Ga", 0.8336, 0.5, 0.0531], ["Ga", 0.0004, 0.8346, 0.0528], ["Ga", 0.9999, 0.3328, 0.0529], ["N", 0.0, 0.5, 0.0664], ["N", 0.1667, 0.8333, 0.0664], ["N", 0.0, 0.0, 0.0664], ["N", 0.1667, 0.3333, 0.0664], ["N", 0.3333, 0.6667, 0.0664], ["N", 0.3333, 0.1667, 0.0664], ["N", 0.5, 0.5, 0.0664], ["N", 0.6667, 0.8333, 0.0664], ["N", 0.5, 0.0, 0.0664], ["N", 0.6667, 0.3333, 0.0664], ["N", 0.8333, 0.6667, 0.0664], ["N", 0.8333, 0.1667, 0.0664], ["Ga", 0.0, 0.5, 0.1066], ["Ga", 0.1667, 0.8333, 0.1066], ["Ga", 0.0, 0.0, 0.1066], ["Ga", 0.1667, 0.3333, 0.1066], ["Ga", 0.3333, 0.6667, 0.1066], ["Ga", 0.3333, 0.1667, 0.1066], ["Ga", 0.5, 0.5, 0.1066], ["Ga", 0.6667, 0.8333, 0.1066], ["Ga", 0.5, 0.0, 0.1066], ["Ga", 0.6667, 0.3333, 0.1066], ["Ga", 0.8333, 0.6667, 0.1066], ["Ga", 0.8333, 0.1667, 0.1066], ["N", 0.1667, 0.6667, 0.1197], ["N", 0.3333, 1.0, 0.1197], ["N", 0.1667, 0.1667, 0.1197], ["N", 0.3333, 0.5, 0.1197], ["N", 0.5, 0.8333, 0.1197], ["N", 0.5, 0.3333, 0.1197], ["N", 0.6667, 0.6667, 0.1197], ["N", 0.8333, 1.0, 0.1197], ["N", 0.6667, 0.1667, 0.1197], ["N", 0.8333, 0.5, 0.1197], ["N", 0.0, 0.8333, 0.1197], ["N", 1.0, 0.3333, 0.1197], ["Ga", 0.1667, 0.6667, 0.1599], ["Ga", 0.3333, 1.0, 0.1599], ["Ga", 0.1667, 0.1667, 0.1599], ["Ga", 0.3333, 0.5, 0.1599], ["Ga", 0.5, 0.8333, 0.1599], ["Ga", 0.5, 0.3333, 0.1599], ["Ga", 0.6667, 0.6667, 0.1599], ["Ga", 0.8333, 1.0, 0.1599], ["Ga", 0.6667, 0.1667, 0.1599], ["Ga", 0.8333, 0.5, 0.1599], ["Ga", 0.0, 0.8333, 0.1599], ["Ga", 1.0, 0.3333, 0.1599], ["N", 0.0, 0.5, 0.1731], ["N", 0.1667, 0.8333, 0.1731], ["N", 0.0, 0.0, 0.1731], ["N", 0.1667, 0.3333, 0.1731], ["N", 0.3333, 0.6667, 0.1731], ["N", 0.3333, 0.1667, 0.1731], ["N", 0.5, 0.5, 0.1731], ["N", 0.6667, 0.8333, 0.1731], ["N", 0.5, 0.0, 0.1731], ["N", 0.6667, 0.3333, 0.1731], ["N", 0.8333, 0.6667, 0.1731], ["N", 0.8333, 0.1667, 0.1731], ["Ga", 0.0, 0.5, 0.2132], ["Ga", 0.1667, 0.8333, 0.2132], ["Ga", 0.0, 0.0, 0.2132], ["Ga", 0.1667, 0.3333, 0.2132], ["Ga", 0.3333, 0.6667, 0.2132], ["Ga", 0.3333, 0.1667, 0.2132], ["Ga", 0.5, 0.5, 0.2132], ["Ga", 0.6667, 0.8333, 0.2132], ["Ga", 0.5, 0.0, 0.2132], ["Ga", 0.6667, 0.3333, 0.2132], ["Ga", 0.8333, 0.6667, 0.2132], ["Ga", 0.8333, 0.1667, 0.2132], ["N", 0.1667, 0.6667, 0.2264], ["N", 0.3333, 1.0, 0.2264], ["N", 0.1667, 0.1667, 0.2264], ["N", 0.3333, 0.5, 0.2264], ["N", 0.5, 0.8333, 0.2264], ["N", 0.5, 0.3333, 0.2264], ["N", 0.6667, 0.6667, 0.2264], ["N", 0.8333, 1.0, 0.2264], ["N", 0.6667, 0.1667, 0.2264], ["N", 0.8333, 0.5, 0.2264], ["N", 0.0, 0.8333, 0.2264], ["N", 1.0, 0.3333, 0.2264], ["H", 0.3333, 1.0, 0.2473], ["H", 0.1667, 0.1667, 0.2473], ["H", 0.3333, 0.5, 0.2473], ["H", 0.5, 0.8333, 0.2473], ["H", 0.6667, 0.6667, 0.2473], ["H", 0.6667, 0.1667, 0.2473], ["H", 0.8333, 0.5, 0.2473], ["H", 0.0, 0.8333, 0.2473], ["H", 1.0, 0.3333, 0.2473], ["Al", 0.8958, 0.9851, 0.8208], ["Ta", 0.3087, 0.0587, 0.7022], ["O", 0.7181, 0.487, 0.6607], ["O", 0.9875, 0.5032, 0.6127], ["Al", 0.9566, 0.4527, 0.9013], ["Ta", 0.8173, 0.8315, 0.6309], ["O", 0.9374, 0.3977, 0.8132], ["O", 0.9664, 0.6616, 0.8169], ["O", 0.5342, 0.5279, 0.9641], ["Ta", 0.185, 0.3184, 0.6932], ["O", 0.9221, 0.2521, 0.7655], ["Ta", 0.7213, 0.5168, 0.9401], ["O", 0.5868, 0.4239, 0.7108], ["O", 0.5292, 0.8389, 0.7975], ["O", 0.6523, 0.1603, 0.7942], ["O", 0.0461, 0.2811, 0.7224], ["O", 0.4674, 0.6584, 0.7614], ["O", 0.0537, 0.5275, 0.9645], ["Ta", 0.1768, 0.0405, 0.7743], ["O", 0.4372, 0.9182, 0.8737], ["Al", 0.3451, 0.6027, 0.7903], ["O", 0.8081, 0.061, 0.8035], ["O", 0.3218, 0.8321, 0.9211], ["O", 0.5042, 0.9899, 0.9626], ["O", 0.7748, 0.7948, 0.809], ["O", 0.3231, 0.4777, 0.7154], ["O", 0.4748, 0.0719, 0.7133], ["O", 0.9727, 0.9701, 0.6139], ["O", 0.4774, 0.8224, 0.7117], ["Ta", 0.3365, 0.982, 0.9441], ["O", 0.0247, 0.1905, 0.6703], ["O", 0.6281, 0.8174, 0.8518], ["O", 0.6961, 0.3474, 0.6125], ["O", 0.837, 0.7549, 0.6698], ["Al", 0.5264, 0.215, 0.7914], ["O", 0.8502, 0.1527, 0.6184], ["O", 0.3423, 0.6377, 0.9629], ["O", 0.8308, 0.6747, 0.6155], ["O", 0.3522, 0.0752, 0.9107], ["Ta", 0.0056, 0.1645, 0.9341], ["O", 0.3461, 0.0856, 0.79], ["O", 0.2719, 0.1737, 0.8552], ["Ta", 0.4692, 0.6595, 0.7245], ["O", 0.6701, 0.8083, 0.6103], ["O", 0.6344, 0.8219, 0.9615], ["Ta", 0.51, 0.6421, 0.9369], ["O", 0.9729, 0.068, 0.8501], ["O", 0.3588, 0.1431, 0.9641], ["O", 0.8577, 0.6113, 0.7136], ["O", 0.4964, 0.0047, 0.6126], ["Ta", 0.974, 0.7199, 0.6861], ["Al", 0.8435, 0.2399, 0.7978], ["Al", 0.5328, 0.8309, 0.8776], ["O", 0.1825, 0.36, 0.8588], ["O", 0.8297, 0.4856, 0.9152], ["Al", 0.5906, 0.0041, 0.7154], ["O", 0.1439, 0.3331, 0.96], ["O", 0.8388, 0.6612, 0.9625], ["O", 0.2793, 0.2147, 0.6926], ["O", 0.9502, 0.445, 0.8657], ["Ta", 0.3372, 0.5261, 0.851], ["O", 0.792, 0.5959, 0.7679], ["O", 0.3514, 0.0351, 0.6643], ["Ta", 0.1728, 0.5081, 0.9404], ["O", 0.2302, 0.5798, 0.8234], ["O", 0.5761, 0.3208, 0.7624], ["Ta", 0.4594, 0.2983, 0.8537], ["O", 0.3414, 0.1611, 0.6116], ["O", 0.4919, 0.4929, 0.6119], ["O", 0.0218, 0.9594, 0.802], ["O", 0.7706, 0.942, 0.6571], ["O", 0.1865, 0.854, 0.6133], ["O", 0.6188, 0.089, 0.9135], ["Ta", 0.0464, 0.5593, 0.8365], ["Al", 0.6456, 0.9993, 0.7835], ["O", 0.0146, 0.0481, 0.9611], ["Ta", 0.3522, 0.5047, 0.631], ["Al", 0.1019, 0.3167, 0.7595], ["Ta", 0.6473, 0.5688, 0.6837], ["O", 0.5291, 0.3169, 0.8189], ["O", 0.5707, 0.8155, 0.9128], ["Al", 0.6024, 0.7613, 0.8186], ["O", 0.205, 0.3569, 0.6129], ["O", 0.2074, 0.4787, 0.772], ["Al", 0.12, 0.1774, 0.868], ["O", 0.5052, 0.5626, 0.6639], ["O", 0.1738, 0.8578, 0.9633], ["O", 0.0582, 0.8323, 0.766], ["O", 0.4693, 0.4697, 0.8629], ["O", 0.5556, 0.232, 0.8732], ["O", 0.9995, 0.3394, 0.9207], ["O", 0.3401, 0.5201, 0.9203], ["Ta", 0.7144, 0.4447, 0.7396], ["O", 0.1458, 0.8739, 0.6964], ["O", 0.8315, 0.3054, 0.6588], ["Ta", 0.344, 0.0104, 0.6265], ["Ta", 0.848, 0.1371, 0.6569], ["O", 0.9999, 0.6112, 0.6625], ["Al", 0.8438, 0.2074, 0.7314], ["Ta", 0.6699, 0.9945, 0.9378], ["O", 0.1105, 0.1688, 0.9043], ["Ta", 0.8392, 0.4475, 0.6371], ["O", 0.1494, 0.7131, 0.8604], ["O", 0.6795, 0.0397, 0.7476], ["O", 0.131, 0.5898, 0.9086], ["O", 0.6433, 0.6891, 0.7144], ["O", 0.2346, 0.4449, 0.665], ["O", 0.8326, 0.0321, 0.9177], ["Al", 0.485, 0.0739, 0.8916], ["O", 0.2349, 0.0512, 0.7374], ["O", 0.8115, 0.1348, 0.962], ["O", 0.7576, 0.1107, 0.6986], ["O", 0.3487, 0.6516, 0.614], ["Al", 0.2617, 0.7515, 0.889], ["O", 0.6639, 0.3617, 0.9625], ["O", 0.4541, 0.5857, 0.8161], ["O", 0.8007, 0.345, 0.7311], ["Ta", 0.9105, 0.7447, 0.7913], ["O", 0.6267, 0.5898, 0.9173], ["O", 0.363, 0.6651, 0.8758], ["O", 0.1528, 0.1941, 0.7696]]}, "structure_after_r2scan": {"lattice_angstrom": [[9.567, 5.524, 0.0], [-9.567, 5.524, 0.0], [0.0, 0.0, 48.723]], "sites_fractional": [["Ga", 0.9979, 0.5009, 0.5762], ["Ga", 0.1643, 0.8315, 0.575], ["Ga", 0.9972, 0.9984, 0.5759], ["Ga", 0.1685, 0.3358, 0.5758], ["Ga", 0.3338, 0.6667, 0.5756], ["Ga", 0.3329, 0.1696, 0.574], ["Ga", 0.5004, 0.5001, 0.5751], ["Ga", 0.6641, 0.8309, 0.5728], ["Ga", 0.5029, 0.0017, 0.5748], ["Ga", 0.6669, 0.3355, 0.5755], ["Ga", 0.8311, 0.6653, 0.5776], ["Ga", 0.8345, 0.1669, 0.5792], ["N", 0.1667, 0.6661, 0.5631], ["N", 0.3334, 0.0002, 0.5622], ["N", 0.163, 0.1655, 0.5631], ["N", 0.334, 0.5015, 0.5617], ["N", 0.4983, 0.8337, 0.5623], ["N", 0.5003, 0.3337, 0.5622], ["N", 0.6674, 0.6646, 0.5619], ["N", 0.8326, 0.0022, 0.5629], ["N", 0.6707, 0.1689, 0.5636], ["N", 0.8329, 0.5029, 0.5624], ["N", 0.9977, 0.832, 0.5632], ["N", 0.9989, 0.333, 0.5641], ["Ga", 0.1666, 0.6662, 0.5228], ["Ga", 0.3334, 0.9999, 0.5223], ["Ga", 0.1658, 0.1666, 0.5227], ["Ga", 0.3335, 0.5003, 0.5223], ["Ga", 0.4991, 0.8331, 0.5222], ["Ga", 0.5006, 0.3338, 0.5223], ["Ga", 0.6672, 0.6656, 0.5223], ["Ga", 0.8338, 0.0016, 0.5228], ["Ga", 0.6682, 0.1674, 0.5231], ["Ga", 0.8334, 0.5011, 0.5227], ["Ga", 0.999, 0.8326, 0.5229], ["Ga", 0.9994, 0.333, 0.5235], ["N", 0.0, 0.5, 0.5094], ["N", 0.1667, 0.8333, 0.5094], ["N", 0.0, 0.0, 0.5094], ["N", 0.1667, 0.3333, 0.5094], ["N", 0.3333, 0.6667, 0.5094], ["N", 0.3333, 0.1667, 0.5094], ["N", 0.5, 0.5, 0.5094], ["N", 0.6667, 0.8333, 0.5094], ["N", 0.5, 0.0, 0.5094], ["N", 0.6667, 0.3333, 0.5094], ["N", 0.8333, 0.6667, 0.5094], ["N", 0.8333, 0.1667, 0.5094], ["Ga", 0.0, 0.5, 0.4692], ["Ga", 0.1667, 0.8333, 0.4692], ["Ga", 0.0, 0.0, 0.4692], ["Ga", 0.1667, 0.3333, 0.4692], ["Ga", 0.3333, 0.6667, 0.4692], ["Ga", 0.3333, 0.1667, 0.4692], ["Ga", 0.5, 0.5, 0.4692], ["Ga", 0.6667, 0.8333, 0.4692], ["Ga", 0.5, 0.0, 0.4692], ["Ga", 0.6667, 0.3333, 0.4692], ["Ga", 0.8333, 0.6667, 0.4692], ["Ga", 0.8333, 0.1667, 0.4692], ["N", 0.1667, 0.6667, 0.4561], ["N", 0.3333, 1.0, 0.4561], ["N", 0.1667, 0.1667, 0.4561], ["N", 0.3333, 0.5, 0.4561], ["N", 0.5, 0.8333, 0.4561], ["N", 0.5, 0.3333, 0.4561], ["N", 0.6667, 0.6667, 0.4561], ["N", 0.8333, 1.0, 0.4561], ["N", 0.6667, 0.1667, 0.4561], ["N", 0.8333, 0.5, 0.4561], ["N", 0.0, 0.8333, 0.4561], ["N", 1.0, 0.3333, 0.4561], ["Ga", 0.1667, 0.6667, 0.4159], ["Ga", 0.3333, 1.0, 0.4159], ["Ga", 0.1667, 0.1667, 0.4159], ["Ga", 0.3333, 0.5, 0.4159], ["Ga", 0.5, 0.8333, 0.4159], ["Ga", 0.5, 0.3333, 0.4159], ["Ga", 0.6667, 0.6667, 0.4159], ["Ga", 0.8333, 1.0, 0.4159], ["Ga", 0.6667, 0.1667, 0.4159], ["Ga", 0.8333, 0.5, 0.4159], ["Ga", 0.0, 0.8333, 0.4159], ["Ga", 1.0, 0.3333, 0.4159], ["N", 0.0, 0.5, 0.4028], ["N", 0.1667, 0.8333, 0.4028], ["N", 0.0, 0.0, 0.4028], ["N", 0.1667, 0.3333, 0.4028], ["N", 0.3333, 0.6667, 0.4028], ["N", 0.3333, 0.1667, 0.4028], ["N", 0.5, 0.5, 0.4028], ["N", 0.6667, 0.8333, 0.4028], ["N", 0.5, 0.0, 0.4028], ["N", 0.6667, 0.3333, 0.4028], ["N", 0.8333, 0.6667, 0.4028], ["N", 0.8333, 0.1667, 0.4028], ["Ga", 0.0, 0.5, 0.3626], ["Ga", 0.1667, 0.8333, 0.3626], ["Ga", 0.0, 0.0, 0.3626], ["Ga", 0.1667, 0.3333, 0.3626], ["Ga", 0.3333, 0.6667, 0.3626], ["Ga", 0.3333, 0.1667, 0.3626], ["Ga", 0.5, 0.5, 0.3626], ["Ga", 0.6667, 0.8333, 0.3626], ["Ga", 0.5, 0.0, 0.3626], ["Ga", 0.6667, 0.3333, 0.3626], ["Ga", 0.8333, 0.6667, 0.3626], ["Ga", 0.8333, 0.1667, 0.3626], ["N", 0.1667, 0.6667, 0.3495], ["N", 0.3333, 1.0, 0.3495], ["N", 0.1667, 0.1667, 0.3495], ["N", 0.3333, 0.5, 0.3495], ["N", 0.5, 0.8333, 0.3495], ["N", 0.5, 0.3333, 0.3495], ["N", 0.6667, 0.6667, 0.3495], ["N", 0.8333, 1.0, 0.3495], ["N", 0.6667, 0.1667, 0.3495], ["N", 0.8333, 0.5, 0.3495], ["N", 0.0, 0.8333, 0.3495], ["N", 1.0, 0.3333, 0.3495], ["H", 0.3333, 1.0, 0.3286], ["H", 0.1667, 0.1667, 0.3286], ["H", 0.3333, 0.5, 0.3286], ["H", 0.5, 0.8333, 0.3286], ["H", 0.6667, 0.6667, 0.3286], ["H", 0.6667, 0.1667, 0.3286], ["H", 0.8333, 0.5, 0.3286], ["H", 0.0, 0.8333, 0.3286], ["H", 1.0, 0.3333, 0.3286], ["Ga", 0.0034, 0.5025, 0.0018], ["Ga", 0.1684, 0.8362, 0.9993], ["Ga", 0.0027, 0.0034, 0.9979], ["Ga", 0.1651, 0.3307, 0.9996], ["Ga", 0.3336, 0.6665, 0.0006], ["Ga", 0.3358, 0.1655, 0.0], ["Ga", 0.5012, 0.5001, 0.0008], ["Ga", 0.6651, 0.8309, 0.9998], ["Ga", 0.4996, 0.9987, 0.001], ["Ga", 0.6647, 0.3349, 1.0], ["Ga", 0.8363, 0.6682, 0.0005], ["Ga", 0.8317, 0.1641, 0.0001], ["N", 0.1701, 0.671, 0.0137], ["N", 0.3353, 0.999, 0.0143], ["N", 0.1686, 0.1674, 0.0126], ["N", 0.3317, 0.4972, 0.013], ["N", 0.5005, 0.8323, 0.0134], ["N", 0.4996, 0.3342, 0.0137], ["N", 0.6691, 0.668, 0.0134], ["N", 0.8331, 0.9973, 0.0126], ["N", 0.6667, 0.1682, 0.0125], ["N", 0.835, 0.5003, 0.0132], ["N", 0.0014, 0.837, 0.0122], ["N", 0.9985, 0.3304, 0.013], ["Ga", 0.1678, 0.6684, 0.0534], ["Ga", 0.3334, 0.9996, 0.0535], ["Ga", 0.167, 0.1667, 0.0527], ["Ga", 0.3329, 0.4992, 0.0531], ["Ga", 0.5001, 0.8332, 0.0534], ["Ga", 0.4996, 0.3332, 0.0533], ["Ga", 0.6672, 0.6672, 0.0533], ["Ga", 0.8336, 0.9992, 0.0527], ["Ga", 0.6666, 0.1671, 0.053], ["Ga", 0.8333, 0.5, 0.0533], ["Ga", 0.0006, 0.8345, 0.0526], ["Ga", 0.9999, 0.3326, 0.0532], ["N", 0.0, 0.5, 0.0664], ["N", 0.1667, 0.8333, 0.0664], ["N", 0.0, 0.0, 0.0664], ["N", 0.1667, 0.3333, 0.0664], ["N", 0.3333, 0.6667, 0.0664], ["N", 0.3333, 0.1667, 0.0664], ["N", 0.5, 0.5, 0.0664], ["N", 0.6667, 0.8333, 0.0664], ["N", 0.5, 0.0, 0.0664], ["N", 0.6667, 0.3333, 0.0664], ["N", 0.8333, 0.6667, 0.0664], ["N", 0.8333, 0.1667, 0.0664], ["Ga", 0.0, 0.5, 0.1066], ["Ga", 0.1667, 0.8333, 0.1066], ["Ga", 0.0, 0.0, 0.1066], ["Ga", 0.1667, 0.3333, 0.1066], ["Ga", 0.3333, 0.6667, 0.1066], ["Ga", 0.3333, 0.1667, 0.1066], ["Ga", 0.5, 0.5, 0.1066], ["Ga", 0.6667, 0.8333, 0.1066], ["Ga", 0.5, 0.0, 0.1066], ["Ga", 0.6667, 0.3333, 0.1066], ["Ga", 0.8333, 0.6667, 0.1066], ["Ga", 0.8333, 0.1667, 0.1066], ["N", 0.1667, 0.6667, 0.1197], ["N", 0.3333, 1.0, 0.1197], ["N", 0.1667, 0.1667, 0.1197], ["N", 0.3333, 0.5, 0.1197], ["N", 0.5, 0.8333, 0.1197], ["N", 0.5, 0.3333, 0.1197], ["N", 0.6667, 0.6667, 0.1197], ["N", 0.8333, 1.0, 0.1197], ["N", 0.6667, 0.1667, 0.1197], ["N", 0.8333, 0.5, 0.1197], ["N", 0.0, 0.8333, 0.1197], ["N", 1.0, 0.3333, 0.1197], ["Ga", 0.1667, 0.6667, 0.1599], ["Ga", 0.3333, 1.0, 0.1599], ["Ga", 0.1667, 0.1667, 0.1599], ["Ga", 0.3333, 0.5, 0.1599], ["Ga", 0.5, 0.8333, 0.1599], ["Ga", 0.5, 0.3333, 0.1599], ["Ga", 0.6667, 0.6667, 0.1599], ["Ga", 0.8333, 1.0, 0.1599], ["Ga", 0.6667, 0.1667, 0.1599], ["Ga", 0.8333, 0.5, 0.1599], ["Ga", 0.0, 0.8333, 0.1599], ["Ga", 1.0, 0.3333, 0.1599], ["N", 0.0, 0.5, 0.1731], ["N", 0.1667, 0.8333, 0.1731], ["N", 0.0, 0.0, 0.1731], ["N", 0.1667, 0.3333, 0.1731], ["N", 0.3333, 0.6667, 0.1731], ["N", 0.3333, 0.1667, 0.1731], ["N", 0.5, 0.5, 0.1731], ["N", 0.6667, 0.8333, 0.1731], ["N", 0.5, 0.0, 0.1731], ["N", 0.6667, 0.3333, 0.1731], ["N", 0.8333, 0.6667, 0.1731], ["N", 0.8333, 0.1667, 0.1731], ["Ga", 0.0, 0.5, 0.2132], ["Ga", 0.1667, 0.8333, 0.2132], ["Ga", 0.0, 0.0, 0.2132], ["Ga", 0.1667, 0.3333, 0.2132], ["Ga", 0.3333, 0.6667, 0.2132], ["Ga", 0.3333, 0.1667, 0.2132], ["Ga", 0.5, 0.5, 0.2132], ["Ga", 0.6667, 0.8333, 0.2132], ["Ga", 0.5, 0.0, 0.2132], ["Ga", 0.6667, 0.3333, 0.2132], ["Ga", 0.8333, 0.6667, 0.2132], ["Ga", 0.8333, 0.1667, 0.2132], ["N", 0.1667, 0.6667, 0.2264], ["N", 0.3333, 1.0, 0.2264], ["N", 0.1667, 0.1667, 0.2264], ["N", 0.3333, 0.5, 0.2264], ["N", 0.5, 0.8333, 0.2264], ["N", 0.5, 0.3333, 0.2264], ["N", 0.6667, 0.6667, 0.2264], ["N", 0.8333, 1.0, 0.2264], ["N", 0.6667, 0.1667, 0.2264], ["N", 0.8333, 0.5, 0.2264], ["N", 0.0, 0.8333, 0.2264], ["N", 1.0, 0.3333, 0.2264], ["H", 0.3333, 1.0, 0.2473], ["H", 0.1667, 0.1667, 0.2473], ["H", 0.3333, 0.5, 0.2473], ["H", 0.5, 0.8333, 0.2473], ["H", 0.6667, 0.6667, 0.2473], ["H", 0.6667, 0.1667, 0.2473], ["H", 0.8333, 0.5, 0.2473], ["H", 0.0, 0.8333, 0.2473], ["H", 1.0, 0.3333, 0.2473], ["Al", 0.9026, 0.0, 0.8204], ["Ta", 0.2995, 0.0655, 0.7016], ["O", 0.7028, 0.496, 0.6632], ["O", 0.9741, 0.5103, 0.613], ["Al", 0.9391, 0.4362, 0.903], ["Ta", 0.8061, 0.8348, 0.6314], ["O", 0.9315, 0.4093, 0.8125], ["O", 0.9454, 0.6555, 0.8203], ["O", 0.5289, 0.5273, 0.9634], ["Ta", 0.1687, 0.3222, 0.6927], ["O", 0.9067, 0.2559, 0.7639], ["Ta", 0.712, 0.5153, 0.9405], ["O", 0.5686, 0.4278, 0.7125], ["O", 0.5563, 0.8556, 0.7949], ["O", 0.6512, 0.168, 0.7933], ["O", 0.0255, 0.278, 0.7209], ["O", 0.3835, 0.6698, 0.7611], ["O", 0.0501, 0.5203, 0.9656], ["Ta", 0.1684, 0.0228, 0.7734], ["O", 0.5016, 0.9817, 0.8689], ["Al", 0.3023, 0.5694, 0.7915], ["O", 0.8196, 0.0793, 0.8027], ["O", 0.3158, 0.8443, 0.9166], ["O", 0.5022, 0.9878, 0.9621], ["O", 0.7728, 0.8042, 0.8128], ["O", 0.2916, 0.4889, 0.7149], ["O", 0.4754, 0.0954, 0.7103], ["O", 0.9623, 0.969, 0.6139], ["O", 0.4589, 0.8343, 0.709], ["Ta", 0.3442, 0.9915, 0.9431], ["O", 0.012, 0.1972, 0.6691], ["O", 0.5588, 0.761, 0.8518], ["O", 0.6831, 0.3587, 0.6128], ["O", 0.8156, 0.7626, 0.6709], ["Al", 0.5199, 0.2176, 0.7925], ["O", 0.8422, 0.1607, 0.6174], ["O", 0.3374, 0.6371, 0.9628], ["O", 0.8229, 0.6749, 0.6165], ["O", 0.3779, 0.0983, 0.9111], ["Ta", 0.0041, 0.1581, 0.934], ["O", 0.339, 0.091, 0.7908], ["O", 0.2832, 0.1896, 0.8574], ["Ta", 0.4316, 0.6696, 0.7254], ["O", 0.6599, 0.807, 0.6102], ["O", 0.6325, 0.822, 0.9614], ["Ta", 0.5073, 0.6471, 0.9365], ["O", 0.9853, 0.0898, 0.849], ["O", 0.3533, 0.1424, 0.9641], ["O", 0.8341, 0.6239, 0.7149], ["O", 0.4913, 0.0049, 0.613], ["Ta", 0.9538, 0.7282, 0.6868], ["Al", 0.8416, 0.2516, 0.7973], ["Al", 0.5115, 0.839, 0.8779], ["O", 0.2024, 0.3839, 0.859], ["O", 0.8176, 0.4785, 0.9157], ["Al", 0.5788, 0.0149, 0.7133], ["O", 0.1434, 0.3288, 0.9604], ["O", 0.8347, 0.6581, 0.9624], ["O", 0.2646, 0.2189, 0.6951], ["O", 0.9472, 0.4362, 0.8671], ["Ta", 0.3549, 0.5565, 0.8516], ["O", 0.7776, 0.5999, 0.7698], ["O", 0.3339, 0.0233, 0.6644], ["Ta", 0.1677, 0.4997, 0.9416], ["O", 0.2197, 0.5884, 0.8236], ["O", 0.5641, 0.3239, 0.7634], ["Ta", 0.4691, 0.3187, 0.855], ["O", 0.3337, 0.1578, 0.6119], ["O", 0.4862, 0.4959, 0.6125], ["O", 0.0176, 0.9581, 0.8023], ["O", 0.7604, 0.9514, 0.6558], ["O", 0.1803, 0.8517, 0.6129], ["O", 0.6355, 0.1102, 0.916], ["Ta", 0.0355, 0.5577, 0.8382], ["Al", 0.6565, 0.0151, 0.7816], ["O", 0.0157, 0.0426, 0.9608], ["Ta", 0.3451, 0.5077, 0.631], ["Al", 0.0758, 0.2837, 0.7578], ["Ta", 0.6311, 0.5769, 0.6864], ["O", 0.5328, 0.3228, 0.82], ["O", 0.5603, 0.8211, 0.9127], ["Al", 0.5922, 0.7585, 0.8171], ["O", 0.1994, 0.3578, 0.6129], ["O", 0.1899, 0.4144, 0.7777], ["Al", 0.1317, 0.1984, 0.8677], ["O", 0.4929, 0.571, 0.665], ["O", 0.1823, 0.8572, 0.9623], ["O", 0.0531, 0.8166, 0.7695], ["O", 0.4793, 0.4905, 0.863], ["O", 0.5773, 0.2743, 0.8764], ["O", 0.9911, 0.3292, 0.9216], ["O", 0.3362, 0.5263, 0.9195], ["Ta", 0.6994, 0.451, 0.7408], ["O", 0.119, 0.8906, 0.6949], ["O", 0.8203, 0.3169, 0.6574], ["Ta", 0.3359, 0.0065, 0.6267], ["Ta", 0.8355, 0.1468, 0.656], ["O", 0.9841, 0.6209, 0.6635], ["Al", 0.829, 0.217, 0.7299], ["Ta", 0.6732, 0.9973, 0.9376], ["O", 0.1122, 0.1744, 0.9039], ["Ta", 0.826, 0.463, 0.6372], ["O", 0.1245, 0.7138, 0.8623], ["O", 0.6715, 0.0493, 0.7451], ["O", 0.1082, 0.5783, 0.9116], ["O", 0.6024, 0.6807, 0.7191], ["O", 0.223, 0.4466, 0.6641], ["O", 0.8325, 0.0238, 0.9176], ["Al", 0.5156, 0.1078, 0.8914], ["O", 0.2414, 0.0225, 0.738], ["O", 0.8148, 0.1319, 0.9624], ["O", 0.7454, 0.1216, 0.6964], ["O", 0.3413, 0.6535, 0.6137], ["Al", 0.2176, 0.727, 0.892], ["O", 0.6575, 0.361, 0.963], ["O", 0.44, 0.5841, 0.8131], ["O", 0.7894, 0.357, 0.7306], ["Ta", 0.8992, 0.7428, 0.7941], ["O", 0.6267, 0.5997, 0.9172], ["O", 0.3383, 0.6805, 0.8767], ["O", 0.1133, 0.1476, 0.7613]]}, "definitions": "The barrier for holes is the channel's valence edge less the insulator's, and that for electrons is the insulator's conduction edge less the channel's. By our own rule, the glass's valence edge passes over one filled level for every 20 anions, which in oxides usually puts it 0.2 to 0.7 eV under the highest, and with nitrogen can put it further. Its conduction edge passes over up to as many empty levels that are spread over fewer than ten atoms.", "run_times": ["r²SCAN and HSE06 on the channel's crystal (4 atoms): 11 s on 16 vCPUs (Intel Xeon).", "melt, quench and vibrations of the glass with PET-MAD, 6 runs (105 atoms): 1,544 to 1,998 s each on 4 vCPUs (AMD EPYC, Intel Xeon).", "r²SCAN relaxation of the glass in the DFT code, 6 runs (105 atoms): 143 to 488 s each on 16 vCPUs (AMD EPYC).", "levels of the glass in the DFT code, once with HSE06 and twice with dielectric-dependent PBE0, 6 runs (105 atoms): 181 to 343 s each on 16 vCPUs (AMD EPYC).", "melt and quench of the insulator on the channel with PET-MAD, 10 runs (289 atoms): 685 to 1,797 s each on 16 vCPUs (AMD EPYC, Intel Xeon).", "r²SCAN relaxation of the stack in the DFT code, 10 runs (379 atoms): 431 to 645 s each on 16 vCPUs (AMD EPYC, Intel Xeon)."]}